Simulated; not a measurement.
{"formula": "CuIrS2", "space_group": "P2_1/m", "property": "spin–orbit splittings at the band edges", "method": {"name": "r²SCAN with spin–orbit coupling", "program": "dft", "known_error": "In our tests on 11 semiconductors with no atom heavier than tellurium, r²SCAN's split-off energies were typically 5% under the measured ones (in Carrier and Wei, arXiv:cond-mat/0403409), while its gaps are usually too narrow, and its spin splittings have had only one test against measurement (Sakano et al., arXiv:1205.3005)."}, "notes": ["The bands, and so the gap, were made self-consistent with spin–orbit coupling, with no atom moved.", "The crystal has an inversion, which with time reversal keeps every level twofold, so no band's spins are split.", "Coordinates of k are in the reciprocal axes of the conventional cell.", "The remaining notes are on the crystal's structure and ground state.", "r²SCAN puts Cu's and Ag's filled d levels too high, so such a compound's gap is typically 0.6 to 1.1 eV too narrow, and can close."], "structure": {"cell": {"a": 6.198, "b": 3.582, "c": 6.909, "beta": 107.37}, "sites": [["Cu", "2e", 0.1994, 0.25, 0.0029], ["Ir", "2e", 0.7494, 0.25, 0.4919], ["S", "2e", 0.1353, 0.25, 0.6799], ["S", "2e", 0.3504, 0.25, 0.3259]], "relaxed_in": "r²SCAN", "starting_structure": "a calculated one from the Alexandria database"}, "values": {"r²SCAN_gap_without_the_coupling_eV": 1.13, "r²SCAN_gap_with_the_coupling_eV": 1.13, "valence_top_at": "near k = (0.17, 0.18, −0.5)", "conduction_bottom_at": "near k = (0.28, 0.3, −0.4)", "valence_spin_splitting_meV": 0, "valence_spin_splitting_coefficient_α_eV_Å": 0, "conduction_spin_splitting_meV": 0, "conduction_spin_splitting_coefficient_α_eV_Å": 0}, "ground_state": {"method": "r²SCAN", "program": "dft", "energy_above_hull_meV_per_atom": 51, "magnetic_order": "none"}, "notes_on_the_results": {"notes": ["Without the coupling, neither edge is a threefold level that lies clear of the other bands, so no split-off energy is given."]}, "run_times": {"this_property": ["r²SCAN+SOC single point with band energies (8 atoms, 72 k-points, with a search for the band edges over many further k-points): 10 s on 16 vCPUs (AMD EPYC)."]}}